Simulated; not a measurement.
{"formula": "V4O5F7", "space_group": "P1", "property": "altermagnetism and spin splitting", "method": {"name": "r²SCAN+U (U = 1 eV on V)", "program": "dft", "known_error": "Its classing of a given order agreed with a second analysis for all 137 antiferromagnets in our tests, so it is as sure as the calculated order and structure."}, "notes": ["These values belong to the calculated collinear order, which may well not be the real one, and another order would have others.", "The remaining notes are on the crystal's structure and ground state.", "In our tests on five chlorides and bromides, the gap in r²SCAN with a U was up to 1.5 eV too narrow. We have tested no fluoride, whose gap may be several eV too narrow.", "r²SCAN+U can choose the wrong magnetic order, or give one to a crystal that really has none.", "A U can give moments to a compound with one d electron that really has none, as it does the metal SrVO₃, and VO₂, whose ions really pair."], "caution": "The crystal's structure or ground state is in some doubt; see the notes after the results.", "values": {"is_altermagnet": false, "largest_spin_moment_within_a_sphere_μB": 0.75}, "structure": {"cell": {"a": 5.074, "b": 5.25, "c": 7.391, "alpha": 92.66, "beta": 89.9, "gamma": 90.77}, "sites": [["V", "1a", 0, 0, 0], ["V", "1a", 0.0219, 0.9692, 0.4971], ["V", "1a", 0.4785, 0.4702, 0.9218], ["V", "1a", 0.5227, 0.4709, 0.4191], ["O", "1a", 0.0878, 0.9631, 0.7088], ["O", "1a", 0.1995, 0.2571, 0.0028], ["O", "1a", 0.4209, 0.4659, 0.7077], ["O", "1a", 0.5906, 0.4742, 0.2068], ["O", "1a", 0.9189, 0.9763, 0.2095], ["F", "1a", 0.1939, 0.6579, 0.4117], ["F", "1a", 0.2904, 0.7705, 0.0051], ["F", "1a", 0.3239, 0.1543, 0.4112], ["F", "1a", 0.6905, 0.7844, 0.5041], ["F", "1a", 0.7003, 0.1644, 0.9136], ["F", "1a", 0.7983, 0.6826, 0.9183], ["F", "1a", 0.8222, 0.2843, 0.504]], "relaxed_in": "r²SCAN+U (U = 1 eV on V)", "starting_structure": "a calculated one from the Materials Project"}, "ground_state": {"method": "r²SCAN+U", "program": "dft", "energy_above_hull_meV_per_atom": 25, "magnetic_order": "antiferromagnetic", "kind_of_order_is_decided_in_this_method": false}, "notes_on_the_results": {"notes": ["In the calculated order, spins are parallel out to 3.68 Å, and opposed in half of the V2–V4 pairs at 3.70 Å and in none of the V3–V4 pairs at 3.72 Å. An element's sites are numbered as they come in the structure. The real crystal's pattern can be another.", "It isn't an altermagnet, since a translation takes one spin's atoms to the other's, which makes the two spins' bands the same at every k-point. None of the orders that were searched is one.", "The remaining notes are on the crystal's structure and ground state.", "Another structure of this formula, one from the Materials Project in space group P1 too but with its atoms arranged differently, lies 20 meV per atom below the crystal.", "The magnetic order is undecided, since the lowest states are too close to rank with confidence."]}}